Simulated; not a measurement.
{"formula": "Ce2Fe12P7", "space_group": "P-6", "property": "orbital make-up of the electronic states", "method": {"name": "r²SCAN, with Löwdin's projections of the states", "program": "our DFT code", "known_error": "In our tests on 61 crystals, our DFT code and VASP agreed within 0.05 eV on a centre and 1 point on a share nine times in ten, but another choice of orbitals often changes a share by 10 to 60% of itself, and typically moves a centre by 0.1 eV, or by 0.3 for an early metal's d and 0.7 for a metal's p."}, "notes": ["Our DFT code projects the states on free atoms' orbitals, made orthogonal by Löwdin's method, and our own script averages over energy, so counts and shares are approximate.", "A shell's centre is the mean energy of the middle 80% of its filled states, over all its element's atoms, and its marks are the means around their 10% and 90% points. Its count includes its share of the bonds, so a formally empty shell has one too.", "Energies are from the Fermi level, and states are counted down to −12 eV, or −17 for Ce 5d and P 3p. A shell may have gaps between its marks, so its centre is a mean and needn't be a level. Weight in a distant band can pull a mark far out, and the centre too.", "Densities of states are of both spins, and are converged to about 5%, except beside narrow peaks and in dips. Those at the Fermi level are averaged over about 0.1 eV, so beside a steep edge they take in its tail.", "The rest of the states lies in shells that aren't named, such as most elements' outer s, or in no orbital, as between the atoms. Most metals' empty p shells aren't projected on, so their neighbours' counts and shares take in part of that weight.", "The d shell of Ce is wide enough to take in part of the neighbours' states, so its weight in the filled states and at the Fermi level can be too high.", "These states are calculated without spin–orbit coupling, which would split Ce 4f.", "The remaining notes are on the crystal's structure and ground state.", "r²SCAN leaves the 4f electron of trivalent Ce at the Fermi level, which can make an insulator a metal. A partly filled 4f shell has several states in r²SCAN, and a calculation can end in one that is up to 0.1 eV per atom above the lowest. r²SCAN puts the magnetic metals Cr, Fe and Co too low in energy beside many of their compounds, so one that has been made can seem unstable, most of all where that element is among its competing phases.", "r²SCAN can give a metal moments that are too large, or that the real one lacks, and can choose the wrong order."], "caution": "The crystal's structure or ground state is in some doubt; see the notes after the results.", "values": {"filled_shells": {"Ce 5d": {"electrons_per_atom": 2.8, "centre_eV": -3.25, "lower_mark_eV": null, "upper_mark_eV": -0.5}, "Ce 4f": {"electrons_per_atom": 1.1, "centre_eV": -0.88, "lower_mark_eV": -3.3, "upper_mark_eV": -0.1}, "Fe 3d": {"electrons_per_atom": 6.9, "centre_eV": -2.21, "lower_mark_eV": -5.0, "upper_mark_eV": -0.5}, "P 3p": {"electrons_per_atom": 3.7, "centre_eV": -4.96, "lower_mark_eV": -6.9, "upper_mark_eV": -2.2}}, "states_at_the_fermi_level_per_eV_per_atom": 0.25, "mean_states_per_eV_per_atom_in_ranges_from_the_fermi_level": {"−1.5 to 0 eV": 1.15, "−0.3 to 0 eV": 0.84, "0 to 0.3 eV": 0.15, "0 to 1.5 eV": 1.42}, "shares_at_the_fermi_level_percent": {"Fe 3d": 69, "Ce 4f": 15, "Ce 5d": 5, "P 3p": 4, "the rest": 7}, "states_at_the_fermi_level_per_eV_per_atom_of_its_element": {"Ce 5d": 0.14, "Ce 4f": 0.38, "Fe 3d": 0.3, "P 3p": 0.033}}, "structure": {"cell": {"a": 8.994, "c": 3.74}, "sites": [["Ce", "1a", 0, 0, 0], ["Ce", "1d", "1/3", "2/3", 0.5], ["Fe", "3j", 0.0888, 0.3937, 0], ["Fe", "3j", 0.3893, 0.2084, 0], ["Fe", "3k", 0.0471, 0.7649, 0.5], ["Fe", "3k", 0.5517, 0.1209, 0.5], ["P", "1e", "2/3", "1/3", 0], ["P", "3j", 0.0781, 0.6425, 0], ["P", "3k", 0.2647, 0.0399, 0.5]], "relaxed_in": "r²SCAN", "starting_structure": "a calculated one from the Materials Project"}, "ground_state": {"method": "r²SCAN", "program": "our DFT code", "energy_above_hull_meV_per_atom": 38, "magnetic_order": "ferrimagnetic", "kind_of_order_is_decided_in_this_method": false}, "notes_on_the_results": {"notes": ["Part of Ce 5d lies far down, among the s bands, which pull its lower mark down to −9.6 eV, so that isn't given as a value.", "Within 1.5 eV of the Fermi level the density of states, per eV and atom and averaged over about 0.1 eV, is highest (3.06) at +0.95 eV. It stays above half of that from +0.68 to +1.28 eV. Within 1.5 eV of the Fermi level it is lowest (0.15) at +0.15 eV.", "The remaining notes are on the crystal's structure and ground state.", "The magnetic order is undecided, since the lowest states are too close to rank with confidence."]}, "run_times": {"this_property": ["Our DFT code, r²SCAN single point with density of states (21 atoms, 250 k-points, 1,458-point k-mesh for the density of states, spin-polarised): 5.7 min on 16 vCPUs (AMD EPYC)."]}}